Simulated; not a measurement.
{"formula": "Rb2CuCl4", "space_group": "I4/mmm", "property": "relaxed structure and ground state", "method": {"name": "LDA", "program": "dft", "in_general": "The crystal is relaxed with density functional theory in a plane-wave PAW code, using LDA, the local density approximation, with spin. DFT starts from a learned potential's guess (PET-MAD or PET-OMat) where that lies near the starting structure, and from the starting structure too where the guess goes far. A few collinear magnetic orders are tried wherever a moment survives, and the relaxation keeps the starting symmetry unless such an order lowers it. All this is at 0 K, for perfectly ordered crystals, without zero-point energy, spin–orbit coupling, a Hubbard U or long-range dispersion forces.", "caveats": ["The ground state's runs didn't search the filling of the open d or f shell, so a state of lower energy, perhaps with a gap, may have been missed.", "Its PAW files were made for PBE, and in tests two programs' LDA formation energies typically differed by 0.01 eV per atom, and by 0.02 in oxides."]}, "values": {"volume_Å3_per_atom": 24.67, "density_g_per_cm3": 3.62, "formation_energy_eV_per_atom": -1.553, "band_gap_eV": 0.0, "magnetic_order": "antiferromagnetic", "net_spin_moment_μB_per_formula_unit": 0.0, "largest_atomic_spin_moment_μB": 0.19}, "structure": {"cell": {"a": 4.732, "c": 15.429}, "sites": [["Rb", "4e", 0, 0, 0.3581], ["Cu", "2a", 0, 0, 0], ["Cl", "4c", 0, 0.5, 0], ["Cl", "4e", 0, 0, 0.1523]], "relaxed_in": "LDA", "starting_structure": "a measured one from the Crystallography Open Database", "before_relaxation": {"space_group": "Cmce", "cell": {"a": 15.534, "b": 7.197, "c": 7.187}, "sites": [["Rb", "8d", 0.3584, 0, 0], ["Cu", "4a", 0, 0, 0], ["Cl", "8d", 0.1496, 0, 0], ["Cl", "8f", 0, 0.234, 0.232]]}}, "measured": ["Measured at an unlisted temperature, in space group Cmce: a = 15.534 Å, b = 7.197 Å and c = 7.187 Å (Witteveen et al., Materials Research Bulletin 9, 345, 1974; COD 1528214). The relaxed volume is 14.0% smaller. The relaxed crystal is more symmetric than the measured one: its cell's shape differs by strains of up to 4.3%, and its atoms are displaced by up to 0.17 Å. The measured crystal has twice as many atoms in its primitive cell."], "notes_on_the_results": {"notes": ["Relaxed Rb₂CuCl₄: space group I4/mmm, 7 atoms in the primitive cell, 24.67 Å³ per atom, 3.62 g/cm³", "The crystal began in space group Cmce with 14 atoms in the primitive cell, and ended within 0.03 Å of this higher symmetry.", "Neighbours: Rb has 9 Cl (1 at 3.17, 4 at 3.22 and 4 at 3.35 Å). Cu has 6 Cl (2 at 2.35 and 4 at 2.37 Å) [CuCl₆ octahedron]. Cl1 has 2 Cu at 2.37 Å (180° apart) and 4 Rb at 3.22 Å. Cl2 has 1 Cu at 2.35 Å and 5 Rb (1 at 3.17 and 4 at 3.35 Å). The shortest Rb–Cu distance is 4.00 Å.", "Formation energy: −1.553 eV per atom, from bcc Rb (space group Im-3m), fcc Cu (space group Fm-3m) and Cl₂ molecules.", "Magnetism: undecided, since the lowest states are too close to rank with confidence. The results here are for one of them, which is antiferromagnetic, with no net moment. Spins are opposed in half of the Cu–Cu pairs at 4.73 Å and in half at 6.69 Å. The pairs that Cl bridges at over 140° are Cu–Cl–Cu at 4.73 Å (180°), half opposed. The moments within atomic spheres, whose radii are about 0.4 of each atom's shortest bond and so grow with it, are Cu ±0.19; Cl2 ±0.04; Cl1 ±0.04 and 0.00 μB.", "This is the lowest state found from 14 collinear starts. On the structure relaxed from parallel spins, rougher runs with fewer k-points give the states these energies in meV per Cu, by the share of Cu–Cu pairs that are opposed: this order (half at 4.73 Å and half at 8.41 Å), −2.2; parallel (0.1 μB on Cu), 0; none at 4.73 Å and all at 8.41 Å (0.4 μB on Cu), +26. With each relaxed and with the full k-points, this state lies 2.2 meV per Cu below the state without moments.", "Band gap (LDA): none, or under 0.05 eV, as the valence and conduction bands touch or nearly do. The density of states at the Fermi level, averaged over about 0.1 eV, is 0.34 per eV per atom."]}, "run_times": {"this_calculation": ["LDA single point, 13 runs: from 5 s (14 atoms, 75 k-points, light settings) to 20 s (14 atoms, 90 k-points, spin-polarised, light settings) on 4 vCPUs, summing to 2.3 min.", "LDA single point, 13 runs (spin-polarised): from 6 s (28 atoms, 36 k-points, light settings) to 51 s (56 atoms, 64 k-points, light settings) on 16 vCPUs, summing to 3.0 min.", "LDA relaxation, 12 runs (spin-polarised): from 14 s (14 atoms, 120 k-points, 8 steps) to 2.2 min (28 atoms, 60 k-points, 7 steps) on 16 vCPUs, summing to 8.4 min.", "LDA single point with band energies (28 atoms, 144 k-points, bands at 132 k-points, spin-polarised): 1.7 min on 16 vCPUs (Intel Xeon).", "Together these used 3.7 vCPU-hours."]}}